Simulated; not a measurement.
{"formula": "V0.625Ge0.375O2", "space_group": "P4_2/mnm", "property": "random alloy", "of": {"alloy": "V1-xGexO2", "x": 0.375}, "method": {"name": "r²SCAN+U (U = 1 eV on V) on a special quasirandom cell of 48 atoms, at 0 K and without the entropy of mixing; the gap is HSE06's without spin–orbit coupling, from that cell's highest filled level to its lowest empty one", "program": "The DFT code, and icet 4.0 for the arrangement", "known_error": "In our tests on seven magnetic oxides of Ti or V, HSE06's gap was 0.9 to 2.2 eV wider than the measured one."}, "notes": ["The gap is that of one small arrangement, whose outermost levels may lie on a few atoms, so it can differ in a larger cell.", "HSE06 can hold up the moments of an open d shell, and open a false gap in a compound that is really a metal, or make a real gap far too wide.", "r²SCAN+U can choose the wrong magnetic order for an end member, or give one to a crystal that really has none.", "In so small a cell the nearest of the shared sites are filled in an ordered way, and not at random.", "The distances are means over each shared site's 6 nearest atoms.", "The formation energy is relative to diamond Ge, V's fitted energy and O₂'s fitted energy.", "Our list of phases has no other structure of this formula, so none was compared."], "caution": "Some of these results are doubtful; see the notes after them.", "structure": {"cell": {"a": 4.42, "c": 2.957}, "sites": [[{"V": 0.625, "Ge": 0.375}, "2a", 0, 0, 0], ["O", "4f", 0.3021, 0.3021, 0]], "relaxed_in": "r²SCAN+U", "starting_structure": "one between the relaxed VO2 and GeO2, both begun in the structure of VO2, which is a calculated one from the Materials Project"}, "values": {"band_gap_eV": 1.9, "mixing_energy_meV_per_atom": -4.2, "interaction_parameter_eV_per_shared_site": -0.054, "formation_energy_eV_per_atom": -2.259, "net_spin_moment_μB_per_atom": 0.21, "mean_sizes_of_spin_moments_in_atomic_spheres_μB": {"V": 0.83}, "density_g_per_cm3": 5.24, "volume_Å3_per_atom": 9.63, "volume_above_vegards_law_percent": -0.2, "mean_nearest_neighbour_distances_Å": {"V–O": 1.93, "Ge–O": 1.89}}, "ground_state": {"method": "r²SCAN+U", "program": "dft", "energy_above_hull_meV_per_atom": 1}, "notes_on_the_results": {"notes": ["Among measured and predicted phases the hull is of Ge2VO6 (P4_2/mnm) and VO2 (Pbca), and lies 5 meV per atom below the end members in this structure, from which the mixing energy is taken.", "The cell's spins were started in the ferromagnetic order that was found for VO2, with its ions' orbitals filled as in the end members. No other start was tried, so a lower state may exist, and a real alloy's spins may be disordered. The mixing energy is taken from each end member's own lowest state, which for GeO2 has no moments.", "A U can give moments to a compound with one d electron that really has none, as it does the metal SrVO₃, and VO₂, whose ions really pair. An end member here has similarly small moments, so the alloy's values may share that doubt.", "The structure is the supercell's average, in VO2's symmetry, and the atoms lie up to 0.06 Å from its sites. A learned potential took the relaxation's first steps, and DFT finished it."]}, "run_times": {"this_property": ["r²SCAN+U single point, 25 runs: from 2 s (6 atoms, 300 k-points, light settings) to 67 s (24 atoms, 100 k-points, spin-polarised, light settings) on 4 vCPUs, summing to 8.5 min.", "r²SCAN+U single point, 8 runs (spin-polarised): from 7 s (24 atoms, 80 k-points, light settings) to 6.5 min (48 atoms, 108 k-points) on 16 vCPUs (AMD EPYC), summing to 8.4 min.", "r²SCAN+U search for the lowest filling of the orbitals, 2 runs (spin-polarised, light settings): 24 s (24 atoms, 18 k-points) and 33 s (6 atoms, 54 k-points) on 4 vCPUs (AMD EPYC).", "r²SCAN+U relaxation, 3 runs (6 atoms): from 16 s (648 k-points, 6 steps) to 26 s (300 k-points, spin-polarised, 7 steps) on 4 vCPUs (AMD EPYC), summing to 60 s.", "r²SCAN+U relaxation, 4 runs (spin-polarised): from 27 s (12 atoms, 160 k-points, 6 steps) to 11 min (48 atoms, 50 k-points, 7 steps) on 16 vCPUs (AMD EPYC), summing to 16 min.", "r²SCAN+U single point with band energies, 5 runs (spin-polarised): from 15 s (12 atoms, 330 k-points, bands at 197 k-points) to 12 min (48 atoms, 108 k-points, bands at 177 k-points) on 16 vCPUs (AMD EPYC), summing to 29 min.", "r²SCAN+U single point with band energies (12 atoms, 330 k-points, bands at 7 k-points, spin-polarised): 56 s on 4 vCPUs (AMD EPYC).", "The learned potential PET-MAD, first guess at the structure, which DFT may not use (24 atoms): 11 s on 4 vCPUs (Intel Xeon).", "r²SCAN single point, 4 runs: from 5 s (6 atoms, 648 k-points) to 26 s (24 atoms, 168 k-points) on 4 vCPUs (AMD EPYC), summing to 79 s.", "r²SCAN relaxation, 2 runs (24 atoms, 42 k-points): 9 s (4 steps) and 16 s (7 steps) on 16 vCPUs (AMD EPYC).", "r²SCAN relaxation, 2 runs (24 atoms): 20 s (30 k-points, 2 steps) and 80 s (36 k-points, 9 steps) on 4 vCPUs (AMD EPYC).", "r²SCAN single point with band energies, 2 runs (6 atoms, 648 k-points): 5 s (bands at 3 k-points) and 6 s (bands at 118 k-points) on 4 vCPUs (AMD EPYC).", "The learned potential PET-OMat, relaxations of the shaken end members, with the choice of their supercell (48 atoms): 20 s on 4 vCPUs (Intel Xeon).", "icet and the learned potential PET-OMat, search for a special quasirandom structure, and its relaxation to start DFT from (48 atoms): 18 s on 4 vCPUs (Intel Xeon).", "HSE06 single point with band energies (48 atoms, 24 k-points, bands at 5 k-points, spin-polarised): 30 min on 32 vCPUs (AMD EPYC).", "Together these used 31 vCPU-hours.", "Its runs, timed or not, include those on its pure end members."]}}